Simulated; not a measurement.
{"formula": "Ca2AgCoF8", "space_group": "Cmmm", "property": "magnetic ground state among collinear orders", "method": {"name": "r²SCAN+U (U = 2.3 eV on Co)", "program": "dft", "known_error": "On oxides and halides with a U in our tests, it told rightly whether a magnet has a net moment or is an antiferromagnet in 158 of 184, missed measured ordered moments by 0.3 μB on average, and gave an order to 10 of 11 that really have none. Its competing phases and elements may have used one too. Put on one zero, their energies agreed within 0.13 meV per atom in nine of ten, but about one magnetic run in fifty ended in another state."}, "notes": ["The moments are spins alone, and a site's is that within a sphere whose radius is about 0.4 of its atom's shortest bond.", "A label such as F1 counts that element's sites, in the structure's order."], "caution": "Some of these results are doubtful; see the notes after them.", "values": {"magnetic_order": "ferromagnetic", "kind_of_order_is_decided_in_this_method": false, "net_moment_μB_per_formula_unit": 4.0, "magnetisation_T": 0.27, "site_moments_μB": {"Ag": 0.32, "Co": 2.94, "F1": 0.05, "F2": 0.05, "F3": 0.08}, "spin_polarisation_at_fermi_level_percent": -100, "whole_band_gap_of_the_insulating_spin_eV": 4.51, "list_of_orders": [{"order": "spins opposed in all of the Co–Co pairs at 4.96 Å, none at 6.94 Å and none at 7.08 Å", "energy_meV_per_magnetic_atom": -0.3}, {"order": "spins opposed in half of the Co–Co pairs at 4.96 Å, none at 6.94 Å and half at 7.08 Å", "energy_meV_per_magnetic_atom": -0.1}, {"order": "parallel spins", "energy_meV_per_magnetic_atom": 0}, {"order": "spins opposed in half of the Co–Co pairs at 4.96 Å, all at 6.94 Å and half at 7.08 Å", "energy_meV_per_magnetic_atom": 2.2}]}, "structure": {"cell": {"a": 6.942, "b": 7.083, "c": 7.07}, "sites": [["Ag", "2a", 0, 0, 0], ["Ca", "4l", 0, 0.5, 0.2572], ["Co", "2d", 0, 0, 0.5], ["F", "4g", 0.3076, 0, 0], ["F", "4h", 0.2882, 0, 0.5], ["F", "8n", 0, 0.1851, 0.2925]], "relaxed_in": "r²SCAN+U (U = 2.3 eV on Co)", "starting_structure": "a calculated one from the Alexandria database"}, "ground_state": {"method": "r²SCAN+U", "program": "dft", "energy_above_hull_meV_per_atom": 58}, "notes_on_the_results": {"notes": ["By their coarse meshes of k-points, the list's energies can be several meV off.", "The polarisation is averaged over about 0.1 eV, and is negative since it favours the minority spin.", "The magnetic order is undecided, since the lowest states are too close to rank with confidence. One of them has opposed spins and no net moment, and the values are for another.", "This is the lowest state found from 12 collinear starts. The list's distances and energies, per Co, are from rougher runs with fewer k-points, on the structure relaxed from parallel spins. With the full k-points, and relaxed only where that promised a gain, the best other state lies within 0.1 meV per Co of it. The list leaves out further states, from +2.7 up.", "The electrons with a U may settle in several states, and this is the lowest that a search found in this cell.", "It is a half-metal, with its gap in the majority spin.", "The crystal comes out as a metal with its U, which suits insulators: a U favours moments, and an order of charges or orbitals that would open a gap can be missed."]}}